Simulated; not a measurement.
{"formula": "GdCd4O(BO3)3", "space_group": "Cm", "property": "relaxed structure and ground state", "method": {"name": "optB88-vdW", "program": "VASP 6.6.1", "in_general": "The crystal is relaxed with density functional theory in VASP, a plane-wave PAW code, using optB88-vdW, a nonlocal van der Waals functional, with spin. DFT starts from a learned potential's guess (PET-MAD or PET-OMat) where that lies near the starting structure, and from the starting structure too where the guess goes far. A few collinear magnetic orders are tried wherever a moment survives, and the relaxation keeps the starting symmetry unless such an order lowers it. All this is at 0 K, for perfectly ordered crystals, without zero-point energy, spin–orbit coupling or a Hubbard U. VASP gives the energies, forces and stresses, and our own optimiser moves the atoms and the cell, with the stress corrected for the finite cutoff."}, "caution": "Some of these results are doubtful; see the notes after them.", "structure": {"cell": {"a": 7.975, "b": 15.818, "c": 3.54, "beta": 99.95}, "sites": [["Gd", "2a", 0.0031, 0, -0.0052], ["Cd", "4b", 0.1443, 0.3875, 0.3362], ["Cd", "4b", 0.2678, 0.1841, 0.6381], ["B", "2a", 0.3749, 0, 0.7084], ["B", "4b", 0.4578, 0.3033, 0.0908], ["O", "2a", 0.2011, 0, 0.5837], ["O", "2a", 0.8235, 0, 0.4222], ["O", "4b", 0.096, 0.1431, 0.0738], ["O", "4b", 0.2976, 0.3247, 0.8966], ["O", "4b", 0.461, 0.0764, 0.7699], ["O", "4b", 0.4805, 0.2321, 0.3167]], "relaxed_in": "optB88-vdW", "starting_structure": "a measured one from the Crystallography Open Database", "before_relaxation": {"space_group": "Cm", "cell": {"a": 7.992, "b": 15.777, "c": 3.494, "beta": 100.22}, "sites": [["Gd", "2a", 0, 0, 0], ["Cd", "4b", 0.1487, 0.3878, 0.3389], ["Cd", "4b", 0.2664, 0.1782, 0.6449], ["B", "2a", 0.3818, 0, 0.7086], ["B", "4b", 0.4558, 0.3014, 0.0906], ["O", "2a", 0.2108, 0, 0.5966], ["O", "2a", 0.8248, 0, 0.4146], ["O", "4b", 0.094, 0.1472, 0.0786], ["O", "4b", 0.2939, 0.3209, 0.8846], ["O", "4b", 0.4627, 0.0771, 0.7616], ["O", "4b", 0.4752, 0.2303, 0.2996]]}}, "values": {"volume_Å3_per_atom": 12.22, "density_g_per_cm3": 6.04, "formation_energy_eV_per_atom": -2.213, "band_gap_eV": 2.04, "least_direct_gap_eV": 2.17, "magnetic_order": "ferromagnetic", "net_spin_moment_μB_per_formula_unit": 7.0, "largest_atomic_spin_moment_μB": 6.78}, "measured": ["Measured at an unlisted temperature: a = 7.992 Å, b = 15.777 Å, c = 3.494 Å and β = 100.22° (Zou et al., Journal of Materials Chemistry, 2012; COD 7208618). The relaxed volume is 1.4% larger. In the measured cell, the relaxed fractional coordinates put every atom within 0.10 Å of its measured place."], "notes_on_the_results": {"notes": ["Relaxed GdCd₄O(BO₃)₃: space group Cm, 18 atoms in the primitive cell, 12.22 Å³ per atom, 6.04 g/cm³", "Neighbours: Gd has 6 O at 2.26 to 2.39 Å [GdO₆ octahedron, angles 76 to 104°; 2 more O at 3.21 Å]. Cd1 has 6 O at 2.27 to 2.37 Å [CdO₆ octahedron, angles 79 to 102°]. Cd2 has 7 O (5 at 2.29 to 2.40 and 2 at 2.72 to 2.80 Å) [1 more O at 2.96 Å]. B1 and B2 have 3 O at 1.38 to 1.40 Å. O1 has 1 B at 1.38 Å and 2 Gd at 2.32 and 2.39 Å. O2 has 2 Gd at 2.26 and 2.27 Å and 2 Cd at 2.27 Å. O3 has 1 B at 1.40 Å, 2 Cd at 2.31 and 2.33 Å and 1 Gd at 2.38 Å. O4 and O5 have 1 B at 1.38 to 1.39 Å and 3 Cd at 2.29 to 2.40 Å. O6 has 1 B at 1.38 Å and 4 Cd (2 at 2.29 to 2.33 and 2 at 2.72 to 2.80 Å). The shortest Cd–B distance is 2.75 Å, Cd–Cd 3.48 Å, Gd–Gd 3.54 Å and Gd–Cd 3.74 Å.", "Formation energy: −2.213 eV per atom, from hcp Gd (space group P6_3/mmc, antiferromagnetic in optB88-vdW, unlike the real metal), hcp Cd (space group P6_3/mmc), α-rhombohedral B (space group R-3m) and O₂ molecules.", "Magnetism: undecided, since the lowest states are too close to rank with confidence. One has opposed spins and no net moment, and the results here are for another, which is ferromagnetic, with a net moment of 7.00 μB per formula unit (μ₀M = 0.371 T). The moments within atomic spheres, whose radii are about 0.4 of each atom's shortest bond and so grow with it, are Gd 6.78 μB.", "No state is clearly lower than this one, of those found from seven collinear starts. On the structure relaxed from parallel spins, rougher runs with fewer k-points give the states these energies in meV per Gd, by the share of Gd–Gd pairs that are opposed: all at 3.54 Å, all at 7.98 Å and half at 8.86 Å, −4.7; all at 3.54 Å, none at 7.98 Å and none at 8.86 Å, −4.1; half at 3.54 Å, all at 7.98 Å and half at 8.86 Å, −3.3; none at 3.54 Å, all at 7.98 Å and half at 8.86 Å, −2.3; parallel, 0. With the full k-points, and relaxed only where that promised a gain, the best other state lies 4.0 meV per Gd lower. That is within these runs' error, and here parallel spins are shown. The list leaves out further states, from +0.2 up.", "Band gap (optB88-vdW): 2.04 eV, indirect, from the zone-boundary point k = (0, 1, 0) to Γ. Both edges belong to the majority spin. The least direct gap within one spin is 2.17 eV, at Γ. Here k is in the reciprocal axes of the conventional cell."]}, "run_times": {"this_calculation": ["VASP, optB88-vdW single point, 14 runs (spin-polarised): from 54 s (18 atoms, 32 k-points, light settings) to 19 min (72 atoms, 8 k-points, light settings) on 32 vCPUs, summing to 57 min.", "The learned potential PET-OMat, finite-difference Hessian to precondition DFT's relaxation (18 atoms): 13 s on 4 vCPUs (AMD EPYC).", "VASP, optB88-vdW relaxation (18 atoms, 20 k-points, spin-polarised, 3 steps): 4.4 min on 32 vCPUs (AMD EPYC).", "VASP, optB88-vdW single point with band energies (18 atoms, 120 k-points, bands at 106 k-points, spin-polarised): 7.9 min on 32 vCPUs (AMD EPYC).", "Together these used 37 vCPU-hours."]}}